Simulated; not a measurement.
{"formula": "Cs2KCuF6", "space_group": "Fm-3m", "property": "magnetic ordering temperature, exchange couplings and magnons", "method": {"name": "r²SCAN fit to collinear orders' energies, with a classical Monte Carlo", "program": "The DFT code and UppASD 6.0.2", "known_error": "Our tests had too few crystals with such spins to give its error."}, "notes": ["The couplings are from the energies of collinear orders, with the relaxed crystal held. 10 runs were made, in cells of up to 40 atoms. The k-meshes have 16 to 36 points.", "The Curie–Weiss temperature is much rougher than an ordering temperature, and can have the wrong sign where couplings compete.", "With the same couplings, quantum spins S would have mean-field and Curie–Weiss temperatures (S + 1)/S times as large as these classical ones.", "The remaining notes are on the crystal's structure and ground state.", "r²SCAN can choose the wrong magnetic order, or give one to a crystal that really has none."], "caution": "Some of these results are doubtful; see the notes after them.", "structure": {"cell": {"a": 8.947}, "sites": [["Cs", "8c", 0.25, 0.25, 0.25], ["K", "4a", 0, 0, 0], ["Cu", "4b", 0.5, 0.5, 0.5], ["F", "24e", 0.2874, 0, 0]], "relaxed_in": "r²SCAN", "starting_structure": "a calculated one from the Materials Project"}, "values": {"neel_temperature_K": null}, "ground_state": {"method": "r²SCAN", "program": "dft", "energy_above_hull_meV_per_atom": 0, "magnetic_order": "antiferromagnetic"}, "notes_on_the_results": {"notes": ["This fit gave KCuF₃ five times its measured temperature, so with spins on Cu none of the figures below is given as a value.", "They are fitted to E = −Σ J e·e over pairs of unit vectors, so a positive J favours parallel spins. There are 2 couplings, out to 8.9 Å, which take in those of longer bonds. The fit misses the energies by 0.00 meV per spin, where those energies span 1.0 meV per spin. The spins are Cu 2.0 μB, by the orders' net moments.", "The chief couplings in meV, each with the first atom's number of such neighbours and how their spins lie: Cu–Cu −0.02 (12 at 6.33 Å, half opposed), −0.15 (6 at 8.95 Å, opposed).", "All of one atom's couplings add up to: Cu +0.91 meV. In such a sum each counts as positive where it favours this order. In the model, parallel spins lie 1.0 meV per spin above this order, with the structure held.", "In the model this order is stable against every small turn, so no spiral, canting or other order lies lower.", "In a classical Monte Carlo (UppASD) it orders at 2.6 K, against 3.5 K in mean field. The order's stiffness depends on distant couplings, which stand in for all longer ones, so the Monte Carlo's figure is rough. The Curie–Weiss temperature is −4.2 K.", "Magnons, by UppASD's linear spin-wave theory without anisotropy: their band is 1.0 meV wide, and long waves travel at 0.79 km/s. But the long waves depend too much on distant couplings for that to be given as a value.", "The remaining notes are on the crystal's structure and ground state.", "Without a U, the gap in r²SCAN of a compound with moments on an open d shell can be several times too narrow."]}, "run_times": {"this_property": ["r²SCAN single point, 6 runs (spin-polarised): from 15 s (20 atoms, 36 k-points) to 25 s (40 atoms, 16 k-points) on 4 vCPUs (AMD EPYC), summing to 1.9 min.", "r²SCAN single point, 4 runs (40 atoms, spin-polarised): from 12 s to 14 s (both of those: 16 k-points) on 16 vCPUs (AMD EPYC), summing to 52 s.", "UppASD, classical Heisenberg Monte Carlo temperature scan with the model's ground state and spin waves (2 spins and 18 couplings per cell, supercells of some thousands of spins): 15 s on 16 vCPUs (Intel Xeon).", "Together these used 25 vCPU-minutes."]}}